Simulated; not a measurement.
{"formula": "Ba6P2N", "space_group": "P2_1/c", "property": "orbital make-up of the electronic states", "method": {"name": "r²SCAN+rVV10, with Löwdin's projections of the states", "program": "our DFT code", "known_error": "In our tests on 61 crystals, our DFT code and VASP agreed within 0.05 eV on a centre and 1 point on a share nine times in ten, but another choice of orbitals often changes a share by 10 to 60% of itself, and typically moves a centre by 0.1 eV, or by 0.3 for an early metal's d and 0.7 for a metal's p."}, "notes": ["Our DFT code projects the states on free atoms' orbitals, made orthogonal by Löwdin's method, and our own script averages over energy, so counts and shares are approximate.", "A shell's centre is the mean energy of the middle 80% of its filled states, over all its element's atoms, and its marks are the means around their 10% and 90% points. Its count includes its share of the bonds, so a formally empty shell has one too.", "What a shell has below the lowest energy that is counted, as in the 2s bands of N, O and F, is left out, so its count can be short.", "Energies are from the valence-band top, and states are counted down to −12 eV, or −17 for Ba 5p. A shell may have gaps between its marks, so its centre is a mean and needn't be a level. Weight in a distant band can pull a mark far out, and the centre too.", "The shares of the highest filled and the lowest empty state are means over any states that are degenerate with them. Those within 0.3 eV can differ, since a flatter band nearby can outweigh that state.", "The rest of the states lies in shells that aren't named, such as most elements' outer s, or in no orbital, as between the atoms. Most metals' empty p shells aren't projected on, so their neighbours' counts and shares take in part of that weight.", "The empty d shell of Ba is projected on for the shares, and not for the counts.", "The d shell of Ba is wide enough to take in part of the neighbours' states, so its weight in the filled states can be too high.", "These states are calculated without spin–orbit coupling, which would split Ba 5p.", "The remaining notes are on the crystal's structure and ground state.", "r²SCAN+rVV10 can choose the wrong magnetic order, or give one to a crystal that really has none."], "caution": "The crystal's structure or ground state is in some doubt; see the notes after the results.", "structure": {"cell": {"a": 7.344, "b": 8.719, "c": 12.109, "beta": 124.95}, "sites": [["Ba", "4e", 0.1231, 0.0397, 0.2483], ["Ba", "4e", 0.2056, 0.7049, 0.0593], ["Ba", "4e", 0.3693, 0.1527, 0.0565], ["P", "4e", 0.3029, 0.1153, 0.7437], ["N", "2a", 0, 0, 0]], "relaxed_in": "r²SCAN+rVV10", "starting_structure": "a calculated one from the Alexandria database"}, "values": {"filled_shells": {"Ba 5p": {"electrons_per_atom": 6.0, "centre_eV": -14.15, "lower_mark_eV": -14.8, "upper_mark_eV": -13.5}, "P 3p": {"electrons_per_atom": 4.8, "centre_eV": -2.08, "lower_mark_eV": -2.7, "upper_mark_eV": -1.6}, "N 2p": {"electrons_per_atom": 4.7, "centre_eV": -2.08, "lower_mark_eV": -2.6, "upper_mark_eV": -1.7}}, "shares_within_0.3_eV_of_the_valence_band_top_percent": {"Ba 5d": 72, "P 3p": 5, "N 2p": 4, "the rest": 19}, "shares_within_0.3_eV_of_the_conduction_band_bottom_percent": {"Ba 5d": 76, "P 3p": 3, "N 2p": 2, "the rest": 19}, "shares_of_the_highest_filled_state_percent": {"Ba 5d": 71, "N 2p": 8, "P 3p": 4, "the rest": 17}, "shares_of_the_lowest_empty_state_percent": {"Ba 5d": 75, "P 3p": 3, "the rest": 22}, "other_spins_edge_below_the_valence_band_top_eV": 0.24, "other_spins_edge_above_the_conduction_band_bottom_eV": 0.03, "top_and_bottom_have_opposite_spins": false}, "ground_state": {"method": "r²SCAN+rVV10", "program": "our DFT code", "energy_above_hull_meV_per_atom": 16, "magnetic_order": "ferromagnetic", "kind_of_order_is_decided_in_this_method": false}, "notes_on_the_results": {"notes": ["The highest energy at which Ba 5p holds most of the states is −13.61 eV, and the next band begins 1.70 eV above that.", "The remaining notes are on the crystal's structure and ground state.", "A distortion to a lower symmetry shifts atoms by up to 0.03 Å, which is averaged out in the structure that is given.", "In r²SCAN+rVV10, a gap as narrow as this crystal's is often half the real one, or less."]}, "run_times": {"this_property": ["Our DFT code, r²SCAN+rVV10 single point with density of states, 2 runs (18 atoms, 48 k-points, 336-point k-mesh for the density of states, spin-polarised): 5.1 to 6.8 min each on 16 vCPUs (AMD EPYC).", "Of these, the runs added for the analysis of the shells (methods run: r²SCAN+rVV10) used 82 vCPU-minutes.", "Of these, the runs added for the analysis of the band edges (methods run: r²SCAN+rVV10) used 1.8 vCPU-hours.", "A calculation may also rest on runs that weren't added for it."]}}